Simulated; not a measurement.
{"formula": "HfTi2Sn", "space_group": "Cmcm", "property": "plasma frequency and Fermi velocity", "method": {"name": "r²SCAN", "program": "The DFT code and BoltzTraP2 26.3.1", "known_error": "In our tests on 28 metals, its plasma frequencies missed the measured ones by 13% in the median and were mostly too high, most of all in the magnets Fe and FeSn, at 1.7 and 2.6 times the measured."}, "notes": ["BoltzTraP2 interpolated the bands from 1376 irreducible k-points. The sums over the Fermi surface are at 300 K, without spin–orbit coupling. The plasma frequency is Drude's, unscreened. All electrons are taken to have one mean free path λ, which isn't calculated. Correlations that make electrons heavier are left out.", "These are the figures of the magnetic order that is given, and can change much with that order."], "caution": "The crystal's structure or ground state is in some doubt; see the notes after the results.", "values": {"plasma_frequency_eV": 2.52, "rms_fermi_velocity_1e5_m_per_s": 3.13, "resistivity_times_mean_free_path_1e-16_ohm_m2": 26.5, "lowest_plasma_frequency_eV": 2.17, "highest_plasma_frequency_eV": 2.83, "resistivity_times_mean_free_path_along_best_axis_1e-16_ohm_m2": 19.4, "resistivity_times_mean_free_path_along_worst_axis_1e-16_ohm_m2": 41.1}, "structure": {"cell": {"a": 3.967, "b": 19.963, "c": 3.99}, "sites": [["Hf", "4c", 0, 0.1971, 0.25], ["Ti", "4c", 0, 0.5513, 0.25], ["Ti", "4c", 0, 0.9484, 0.25], ["Sn", "4c", 0, 0.3428, 0.25]], "relaxed_in": "r²SCAN", "starting_structure": "a calculated one from the Alexandria database"}, "ground_state": {"method": "r²SCAN", "program": "dft", "energy_above_hull_meV_per_atom": 11, "magnetic_order": "antiferromagnetic", "kind_of_order_is_decided_in_this_method": false}, "notes_on_the_results": {"notes": ["The plasma frequency is 2.83 eV along c, 2.51 along a and 2.17 along b, with a root mean square of 2.52. On their own k-mesh, these sums have 0.49 states per eV and atom at the Fermi level.", "The resistivity times λ is 19.4 × 10⁻¹⁶ Ω m² along c, 26.9 along a and 41.1 along b, with a harmonic mean of 26.5.", "The remaining notes are on the crystal's structure and ground state.", "The magnetic order is undecided, since the lowest states are too close to rank with confidence. Only some starts reach its moments, and DFT often gives such a metal moments that the real one lacks, so this one's may not be real."]}, "run_times": {"this_property": ["r²SCAN single point with band energies, 9 runs (16 atoms, 280 k-points, spin-polarised): from 59 s (bands at 72 k-points) to 2.1 min (bands at 320 k-points) on 16 vCPUs (AMD EPYC), summing to 15 min.", "BoltzTraP2, band interpolation and Boltzmann transport, 4 runs (16 atoms): from 4 s (16 bands, 72 irreducible k-points) to 12 s (20 bands, 1,376 irreducible k-points) on 4 vCPUs (AMD EPYC), summing to 27 s.", "Together these used 4.1 vCPU-hours."]}}